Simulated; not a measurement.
{"formula": "SrAlAs", "space_group": "Pnma", "property": "relaxed structure and formation energy", "method": {"name": "r²SCAN+rVV10", "program": "dft"}, "notes": ["A learned potential took the relaxation's first steps, and DFT finished it. No distortion of lower symmetry was looked for, except any that an order of spins or orbitals brings, so the crystal may be unstable against one.", "The hull is built from a list of measured and predicted phases of these elements, in the same method. Most of those were relaxed by a learned potential and then loosely by DFT, which in a few left the potential's cell as it was.", "The formation energy is relative to fcc Sr (ferromagnetic in r²SCAN+rVV10, unlike the real metal; the moments lower that metal by about 8 meV per Sr atom), fcc Al and grey As.", "Our list of phases has no other structure of this formula, so none was compared."], "caution": "Some of these results are doubtful; see the notes after them.", "values": {"formation_energy_eV_per_atom": -0.932, "energy_above_hull_meV_per_atom": 62, "cohesive_energy_eV_per_atom": 3.85, "band_gap_eV": 0.0, "states_at_fermi_level_per_eV_per_atom": 0.07, "unenhanced_sommerfeld_coefficient_mJ_per_K2_per_mol_of_atoms": 0.17, "density_g_per_cm3": 4.04, "volume_Å3_per_atom": 25.95, "magnetic_order": "none", "dimensions_of_bonding": 3, "is_polar": false, "nearest_neighbours_Å": {"Al–As": 2.52, "Sr–As": 3.07}, "neighbours": {"Sr": "5 As (1 at 3.07, 2 at 3.14 and 2 at 3.20 Å) [distorted SrAs₅ square pyramid]", "Al": "2 As at 2.52 and 2.60 Å and 2 Al at 2.72 Å", "As": "2 Al at 2.52 and 2.60 Å (141° apart) and 5 Sr (1 at 3.07, 2 at 3.14 and 2 at 3.20 Å)"}, "shortest_distances_of_other_pairs_Å": {"Sr–Al": 3.42}, "lowest_mixture_of_other_formulas": [{"formula": "Sr3AlAs3", "space_group": "Cmce", "share_of_atoms": 0.778, "formation_energy_eV_per_atom": -1.278, "structure_is_from": "the Materials Project"}, {"formula": "Al", "share_of_atoms": 0.222}], "energy_above_that_mixture_meV_per_atom": 62}, "structure": {"cell": {"a": 7.415, "b": 4.719, "c": 8.899}, "sites": [["Sr", "4c", 0.1288, 0.25, 0.1647], ["Al", "4c", 0.4915, 0.25, 0.924], ["As", "4c", 0.163, 0.25, 0.8207]], "relaxed_in": "r²SCAN+rVV10", "before_relaxation": {"source": "a calculated one from the Alexandria database", "space_group": "Pnma", "cell": {"a": 7.487, "b": 4.75, "c": 8.973}, "sites": [["Sr", "4c", 0.129, 0.25, 0.1652], ["Al", "4c", 0.4921, 0.25, 0.9248], ["As", "4c", 0.1634, 0.25, 0.8209]]}}, "notes_on_the_results": {"notes": ["The states at the Fermi level are averaged over about 0.1 eV. Its bands overlap so little that this average may be what gives it most of them, so they and the Sommerfeld coefficient are only rough.", "Through its 5 As, Sr shares edges with 6 Sr, and corners with 8 Sr (Sr–As–Sr 119 to 154°). That count leaves out Al.", "No moments survive from a start with parallel spins.", "It has no gap, as the valence and conduction bands overlap, by at least 0.15 eV.", "Its bands, in r²SCAN+rVV10, touch or overlap only slightly, and that functional can close a real gap."], "on_the_method": {"known_error": "On compounds with a large volume per atom in our tests, it missed measured formation enthalpies by 0.06 eV per atom and volumes by 1.7% on average. Its competing phases and elements may have used any of our builds. Put on one zero, their energies agreed within 0.13 meV per atom in nine of ten, but about one magnetic run in fifty ended in another state."}}, "run_times": {"relaxation_and_ground_state": ["The learned potential PET-MAD, first guess at the structure, which DFT may not use (12 atoms): 12 s on 4 vCPUs (Intel Xeon).", "r²SCAN+rVV10 single point, 2 runs (12 atoms): 10 s (108 k-points, light settings) and 11 s (45 k-points, spin-polarised) on 4 vCPUs.", "r²SCAN+rVV10 single point, 2 runs (12 atoms): 7 s (108 k-points, spin-polarised, light settings) and 9 s (280 k-points) on 16 vCPUs.", "r²SCAN+rVV10 relaxation (12 atoms, 144 k-points, 6 steps): 10 s on 16 vCPUs (AMD EPYC).", "r²SCAN+rVV10 single point with band energies, 4 runs (12 atoms, 144 k-points): from 5 s (bands at 21 k-points) to 13 s (bands at 423 k-points) on 16 vCPUs (AMD EPYC), summing to 33 s.", "Together these used 18 vCPU-minutes."]}}